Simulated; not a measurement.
{"subject": "Segregation of Zn to the coincidence interface of Ru(0001) with N-terminated wurtzite AlN(000-1)", "series": ["Guests at the coincidence interface of Ru(0001) with N-terminated wurtzite AlN(000-1), in which the guest changes", "Zn at the interfaces of Ru (hcp), in which the other material or the faces that meet changes"], "method": "Plane-wave PAW r²SCAN, at a cutoff of 510 eV, with no spin–orbit coupling, zero-point energy or entropy. The periodic cell has 156 sites and one guest for every 0.76 nm² of the interface, 9.4 Å from its images. Its size is fixed, and its second interface, whose atoms are held, is 15.0 Å away across the Ru. The learned potential PET-MAD proposed forms at the interface from 19 starts. r²SCAN relaxed 4 of those forms, mostly the likeliest to be lowest. The perfect crystal, in a cell of 96 sites, was searched likewise. The starts had the guest both on sites and in holes, and an atom that it replaces goes to the perfect crystal. A guest beside a vacancy wasn't tried, and a large one may lie lower there. Nor was it tried on the sites of the AlN or inside that, where it may lie lower. Relaxations ran to 0.015 eV/Å, looser than the program's default, on 6 k-points with a Gaussian smearing of 0.25 eV. Each energy is a single point on 31 k-points, at a smearing of 0.15 eV, with a search for lower electronic states, extrapolated to no smearing. In those the program solves a few k-points and interpolates to the rest, which isn't its default, and the search's trials take a coarser mesh. The other cells' meshes are about as dense. The other methods are such single points on r²SCAN's lowest structures, scaled to their own volume of Ru: PBEsol (480 eV, lengths × 0.9954) and RPBE (480 eV, lengths × 1.0116). Neighbours are an element's atoms up to 1.25 times as far as its nearest. A segregation energy is a form's energy less that of the guest's lowest form in the perfect crystal, so a negative one means that the interface binds it. Whether the guest would dissolve or precipitate isn't tested.", "known_errors": "In our tests on 6 cases at interfaces, twice the area moved the lowest segregation energy by 0.04 eV on average (8% of the mean size, and at most 0.11 eV), and the change in the work of separation by 0.07 eV on average (8% of the mean size, and at most 0.18 eV). Harder searches on other potentials found a form over 0.05 eV lower, in the bulk or at the interface, in none of 20 random cases, and on the faces in 4 of 20. None of those tests had a compound wire or SiO2. ", "lab_check": "Too few measurements could be compared to pass or fail our segregation energies at interfaces. Against the only one, a loosely measured enthalpy at Al's interface with Al₂O₃, r²SCAN bound the guest too weakly, by 57% of the measured size.", "clean_interface": {"method": "r²SCAN", "surface_cells_of_wire_and_partner": [4, 3], "angle_between_their_shortest_lattice_vectors_deg": 30.0, "wire_strain_percent": 0, "partner_principal_strains_percent": [0.5, 0.5], "wire_thickness_A": 15.0, "partner_thickness_A": 10.3, "wire_atoms_in_a_full_layer": 12, "wire_atoms_added_at_the_interface": 0, "wires_outer_layers": [{"atoms": 12, "spacing_from_the_partners_first_layer_A": 2.09}], "pairs_across_the_interface": {"Ru-Al": {"shortest_A": 2.83, "within_3.2_A": {"pairs_per_nm2": 11.8, "mean_A": 2.83}}, "Ru-N": {"shortest_A": 2.2, "within_2.6_A": {"pairs_per_nm2": 11.8, "mean_A": 2.2}}}, "work_of_separation_J_m2": 3.52, "work_of_parting_one_layer_within_the_wire_J_m2": 5.36, "found_by": "learned potentials' searches over translations and the number of the wire's atoms, with the lowest forms relaxed in r²SCAN. The orientation and termination were chosen, and the interface was kept sharp."}, "in_the_perfect_crystal": [{"form": "in place of Ru", "r²SCAN": {"site_without_the_guest": {"neighbours": "12 Ru at a mean 2.67 Å", "Voronoi_volume_A3": 13.5}, "guest_to_neighbours_A": {"Ru": [2.66, 2.67, 2.67, 2.67, 2.67, 2.67, 2.72, 2.72, 2.72, 2.72, 2.72, 2.72]}, "guest_Voronoi_volume_A3": 13.8, "largest_move_of_the_host_A": 0.03, "guest_Bader_charge_e": 0.32}}], "at_the_interface": [{"form": "in place of Ru, 1.1 Å from the plane (the roomiest site)", "such_places_per_nm2": 3.95, "r²SCAN": {"site_without_the_guest": {"neighbours": "9 Ru at a mean 2.65 Å, 3 N at a mean 2.80 Å and 3 Al at a mean 3.23 Å", "Voronoi_volume_A3": 13.7}, "guest_to_neighbours_A": {"Ru": [2.54, 2.54, 2.54, 2.67, 2.67, 2.67, 2.86, 2.86, 2.86], "N": [2.73, 2.73, 2.74], "Al": [3.14, 3.14, 3.15]}, "guest_Voronoi_volume_A3": 13.8, "largest_move_of_the_host_A": 0.06, "guest_Bader_charge_e": 0.48}}, {"form": "in place of Ru, 1.0 Å from the plane", "such_places_per_nm2": 11.84, "r²SCAN": {"site_without_the_guest": {"neighbours": "1 N at a mean 2.20 Å, 9 Ru at a mean 2.67 Å and 3 Al at a mean 3.26 Å", "Voronoi_volume_A3": 13.3}, "guest_to_neighbours_A": {"N": [2.14], "Ru": [2.57, 2.65, 2.7, 2.72, 2.72, 2.76, 2.77, 2.77, 2.84], "Al": [2.7]}, "guest_Voronoi_volume_A3": 13.7, "largest_move_of_the_host_A": 0.09, "guest_Bader_charge_e": 0.48}}, {"form": "in place of Ru, 3.1 Å from the plane (the tightest site)", "such_places_per_nm2": 11.84, "r²SCAN": {"site_without_the_guest": {"neighbours": "12 Ru at a mean 2.65 Å", "Voronoi_volume_A3": 13.2}, "guest_to_neighbours_A": {"Ru": [2.56, 2.57, 2.61, 2.65, 2.65, 2.67, 2.68, 2.69, 2.72, 2.73, 2.74, 2.74]}, "guest_Voronoi_volume_A3": 13.4, "largest_move_of_the_host_A": 0.07, "guest_Bader_charge_e": 0.34}}, {"form": "in place of Ru, 3.1 Å from the plane", "such_places_per_nm2": 3.95, "r²SCAN": {"site_without_the_guest": {"neighbours": "12 Ru at a mean 2.66 Å", "Voronoi_volume_A3": 13.3}, "guest_to_neighbours_A": {"Ru": [2.63, 2.63, 2.63, 2.64, 2.64, 2.64, 2.68, 2.68, 2.68, 2.72, 2.72, 2.72]}, "guest_Voronoi_volume_A3": 13.4, "largest_move_of_the_host_A": 0.07, "guest_Bader_charge_e": 0.33}}], "cohesion": {"method": "The cell is parted between its two materials by 13 Å of vacuum, with a dipole correction, and relaxed. The change in the work of separation is the guest's energy on the faces less that in its lowest form at the interface (Rice and Wang's measure), so a positive one strengthens it and a negative one embrittles it. This is ideal brittle parting, with no plasticity, and it matters only as far as the guest gathers there. r²SCAN relaxed 3 of the potential's forms on the faces. The two materials stay joined at the cell's second interface.", "lab_check": "This sort missed its lab check, of the sign of a guest's effect on adhesion. With the guest in the lowest form that counted on either face, r²SCAN (in some cases r²SCAN+rVV10) had the right sign in 12 of 13 cases where it lowers a measured adhesion, and in 6 of 11 where it raises one (3 of 11 before we found values on oxides' faces unsound, and stopped counting them). With the guest kept on the wire's face those were 9 of 13 and 9 of 11. Most of the measurements are loose, and a bare face can be far more reactive than a real one.", "doubts": ["Some of these results are doubtful; see the notes after them."], "with_the_guest_on_the_face_of_the_wire": {"form": "in place of Ru, 0.2 Å beyond the outermost plane of the face of Ru", "r²SCAN": {"site_without_the_guest": {"neighbours": "9 Ru at a mean 2.66 Å"}, "guest_to_neighbours_A": {"Ru": [2.74, 2.74, 2.75, 2.75, 2.75, 2.75, 2.78, 2.78, 2.78]}, "largest_move_of_the_host_A": 0.04, "guest_Bader_charge_e": 0.23, "change_in_work_function_eV": -0.04, "segregation_energy_eV": -1.36}, "change_in_work_of_separation_eV_per_guest": {"r²SCAN": -0.55, "PBEsol": -0.57, "RPBE": -0.53}, "at_this_coverage": {"r²SCAN": {"J_m2": -0.12, "percent_of_the_clean_work": -3.3}}, "agreement": "The methods agree on the sign. In r²SCAN, PBEsol and RPBE it lowers the work of this parting, which isn't the easiest. They span 0.04 eV, or 7% of the largest."}, "with_the_guest_on_the_face_of_the_other_material": {"form": "added, 1.2 Å beyond the outermost plane of the face of AlN", "r²SCAN": {"guest_to_neighbours_A": {"N": [2.04, 2.04, 2.08], "Al": [2.53, 2.54, 2.54]}, "largest_move_of_the_host_A": 0.23, "guest_Bader_charge_e": 1.01, "change_in_work_function_eV": -0.63, "segregation_energy_eV": -2.41}, "change_in_work_of_separation_eV_per_guest": {"r²SCAN": -1.6, "PBEsol": -2.1, "RPBE": -1.71}, "at_this_coverage": {"r²SCAN": {"J_m2": -0.34, "percent_of_the_clean_work": -9.6}}, "agreement": "The methods agree on the sign. In r²SCAN, PBEsol and RPBE it lowers the work of separation of the interface. They span 0.50 eV, or 24% of the largest."}, "notes_on_the_results": {"doubts": ["In r²SCAN, PBEsol and RPBE, on the faces, the cell without the guest is magnetic, and the guest can change its moments."]}}, "structure": {"about": "The lowest form at the interface, relaxed in r²SCAN, in Å, from the guest outwards. The interface is normal to z.", "cell": [[8.113, 4.684, 0.0], [-8.113, 4.684, 0.0], [0.0, 0.0, 25.293]], "atoms": "Zn 0.00 0.00 0.00; Ru 1.27 -2.20 -0.05; Ru -2.54 0.00 -0.05; Ru 1.27 2.20 -0.05; Ru 1.36 0.76 -2.17; Ru -1.34 0.80 -2.17; Ru -0.02 -1.56 -2.17; N 0.91 1.58 2.04; N 0.91 -1.58 2.04; N -1.83 0.00 2.04; Ru -1.43 2.47 -0.05; Ru 2.86 0.00 -0.05; Ru -1.43 -2.48 -0.05; Al 1.79 0.00 2.58; Al -0.90 1.55 2.58; Al -0.90 -1.56 2.58; Ru 0.00 3.10 -2.10; Ru -2.69 -1.55 -2.10; Ru 2.69 -1.56 -2.10; N 3.58 0.00 2.02; N -1.79 3.11 2.02; N -1.80 -3.11 2.02; Ru 0.00 0.00 -4.25; Al 1.80 3.13 2.57; Al 1.80 -3.13 2.57; Al -3.61 0.00 2.57; Ru 2.68 3.11 -2.12; Ru -4.04 0.76 -2.12; Ru 1.35 -3.88 -2.12; Ru 4.07 0.81 -2.12; Ru -4.12 -2.21 -0.05; Ru -4.13 2.22 -0.05; N 1.80 0.00 4.49; N -0.90 1.56 4.49; N -0.90 -1.56 4.49; Ru 1.35 2.34 -4.25; Ru -2.70 0.00 -4.25; Ru 1.35 -2.34 -4.25; Ru 2.72 -0.01 -4.26; Ru -1.35 2.36 -4.26; Ru -1.36 -2.35 -4.26; N -4.50 -1.58 2.01; N -4.51 1.58 2.02; Al 0.90 1.56 5.06; Al 0.90 -1.57 5.06; Al -1.81 0.00 5.06; Ru 5.41 0.00 -0.12; Ru -5.41 0.00 -0.11; Al 4.51 1.55 2.58; Al 4.51 -1.56 2.58; N 1.81 3.13 4.48; N 1.80 -3.13 4.48; N -3.62 0.00 4.48; Ru 5.38 -1.57 -2.12; Al 3.60 0.00 5.06; Al -1.80 3.12 5.06; Al -1.80 -3.12 5.06; Ru 0.01 4.68 -4.23; Ru -4.05 -2.33 -4.23; Ru -4.06 2.34 -4.23; N 4.51 1.56 4.48; N 4.51 -1.56 4.48; Ru 1.35 0.78 -6.39; Ru 0.00 -1.57 -6.39; Ru -1.36 0.78 -6.39; Ru 5.41 0.00 -4.24; Ru -5.41 0.00 -4.24; Al -4.51 -1.56 5.06; Al -4.51 1.56 5.06; Ru 0.00 3.12 -6.38; Ru 2.70 -1.56 -6.38; Ru -2.70 -1.56 -6.38; Ru 6.78 0.75 -2.12; N 0.90 1.56 6.96; N 0.90 -1.56 6.96; N -1.80 0.00 6.96; N -7.23 -0.01 2.02; Ru 4.06 0.78 -6.39; Ru -4.06 0.78 -6.39; Al 7.20 0.00 2.57; Al 1.80 0.00 7.54; Al -0.90 1.56 7.54; Al -0.90 -1.56 7.54; N 3.60 0.00 6.96; N -1.81 3.12 6.96; N -1.81 -3.12 6.96; Ru -7.97 -0.01 -0.05; Al 1.80 3.12 7.54; Al 1.80 -3.12 7.54; Al -3.60 0.00 7.54; N -4.51 -1.56 6.96; N -4.51 1.56 6.96; N 7.20 0.00 4.48; Ru 0.00 0.00 -8.51; Ru 5.41 -1.56 -6.39; Ru -5.41 -1.56 -6.39; Al -7.22 0.00 5.06; Al 4.50 1.56 7.54; Al 4.50 -1.56 7.54; Ru 2.69 0.00 -8.54; Ru -1.35 -2.33 -8.54; Ru -1.35 2.33 -8.54; Ru 1.36 2.35 -8.54; Ru 1.35 -2.35 -8.54; Ru -2.71 0.00 -8.54; Ru 6.76 0.78 -6.39; Ru -6.76 0.78 -6.39; N 1.81 0.00 9.45; N -0.91 1.57 9.45; N -0.91 -1.57 9.45; Ru 4.06 -2.34 -8.53; Ru 4.06 2.34 -8.53; N -7.21 0.00 6.96; Ru 5.41 0.00 -8.53; Ru -5.41 0.00 -8.53; N 1.80 3.12 9.45; N 1.80 -3.12 9.45; N -3.60 0.00 9.45; Al 0.89 1.54 10.07; Al 0.89 -1.54 10.07; Al -1.78 0.00 10.07; Al 7.21 0.00 7.54; N 4.50 1.57 9.45; N 4.50 -1.57 9.45; Al 3.63 0.00 10.07; Al -1.81 3.14 10.07; Al -1.81 -3.14 10.07; Ru -1.36 0.76 -10.65; Ru 1.33 0.80 -10.65; Ru 0.02 -1.56 -10.65; Ru 0.00 3.12 -10.64; Ru 2.70 -1.56 -10.64; Ru -2.70 -1.56 -10.64; Al -4.52 -1.54 10.07; Al -4.52 1.54 10.07; Ru 4.05 0.76 -10.65; Ru -1.37 -3.89 -10.65; Ru -2.68 3.13 -10.65; Ru -4.07 0.80 -10.65; Ru 8.10 0.00 -8.53; N 7.22 0.00 9.45; Ru -5.39 -1.56 -10.65; Al -7.19 0.00 10.07; Ru 0.00 0.00 12.54; Ru -6.77 0.76 -10.65; Ru 2.70 -0.01 12.57; Ru -1.34 2.34 12.57; Ru -1.36 -2.33 12.57; Ru 1.35 2.35 12.57; Ru 1.36 -2.34 12.57; Ru -2.71 -0.01 12.57; Ru 4.05 -2.33 12.57; Ru -0.01 4.68 12.57; Ru -4.05 -2.34 12.57; Ru 5.41 0.00 12.54; Ru -5.41 0.00 12.54"}, "run_times": ["relaxations with the learned potential PET-MAD, which propose the guest's sites, 3 runs (96 to 156 atoms): 134 to 223 s each on 16 vCPUs (AMD EPYC).", "r²SCAN relaxation, 9 runs (96 to 156 atoms): 80 to 567 s each on 8 vCPUs (AMD EPYC, AMD EPYC 9755, Intel Xeon).", "r²SCAN single point, with a search for lower electronic states, in the DFT code, 2 runs (96 atoms): 664 to 985 s each on 8 vCPUs (AMD EPYC).", "PBEsol stresses of the perfect crystal, for its lattice, in the DFT code (2 atoms): 13 s on 16 vCPUs (AMD EPYC).", "PBEsol single point, with a search for lower electronic states, in the DFT code, 2 runs (96 atoms): 401 to 578 s each on 8 vCPUs (AMD EPYC).", "RPBE stresses of the perfect crystal, for its lattice, in the DFT code (2 atoms): 13 s on 16 vCPUs (AMD EPYC).", "RPBE single point, with a search for lower electronic states, in the DFT code, 2 runs (96 atoms): 588 to 801 s each on 8 vCPUs (AMD EPYC, Intel Xeon).", "r²SCAN single point, with a search for lower electronic states, in the DFT code, 3 runs (156 atoms): 801 to 1,120 s each on 16 vCPUs (Intel Xeon).", "r²SCAN single point, with a search for lower electronic states, in the DFT code, in which at least one calculation stopped for want of memory, 2 runs (156 atoms): 1,083 to 1,641 s each on 16 vCPUs (AMD EPYC, Intel Xeon 6975P-C).", "r²SCAN single point, with a search for lower electronic states, in the DFT code, 3 runs (156 to 157 atoms): 93 to 149 s each on one H100.", "r²SCAN single point, with a search for lower electronic states, in the DFT code (156 atoms): 686 s on 32 vCPUs (AMD EPYC).", "PBEsol single point, with a search for lower electronic states, in the DFT code, 3 runs (156 to 157 atoms): 29 to 115 s each on one H100.", "PBEsol single point, with a search for lower electronic states, in the DFT code (156 atoms): 506 s on 16 vCPUs (AMD EPYC).", "RPBE single point, with a search for lower electronic states, in the DFT code, 3 runs (156 to 157 atoms): 42 to 99 s each on one H100.", "RPBE single point, with a search for lower electronic states, in the DFT code (156 atoms): 441 s on 16 vCPUs (AMD EPYC).", "r²SCAN relaxation (156 atoms): 1,212 s on 16 vCPUs (AMD EPYC).", "r²SCAN relaxation, 4 runs (156 to 157 atoms): 36 to 47 s each on one H100.", "r²SCAN single point, with a search for lower electronic states, in the DFT code (156 atoms): 125 s on one H200.", "PBEsol single point, with a search for lower electronic states, in the DFT code (156 atoms): 87 s on one H200.", "RPBE single point, with a search for lower electronic states, in the DFT code (156 atoms): 95 s on one H200."]}